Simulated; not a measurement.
{"material": "amorphous Bi₆₈Ti₃₂ oxide", "family": "optical oxide films and glasses", "design": {"base": "Bi", "second": "Ti", "second_percent": 32, "third": null, "third_percent": 0, "fourth": null, "fourth_percent": 0}, "nominal_atomic_percent": {"Bi": 25.56, "O": 62.41, "Ti": 12.03}, "method": "One cell of this glass, which learned potentials quenched from the melt and DFT then relaxed. One cell's values scatter about the glass's. Springs kept the hot anions from pairing. So fast a quench leaves more disorder than a real glass has, and the composition may really crystallise or unmix. VASP then calculated the cells in r²SCAN+rVV10 at one k-point, without spin. A cell counts as relaxed if no force is over 0.15 eV/Å. A learned potential proposes how the ions follow a strain or a field, and directions in which it slides are pinned. That can leave one cell's modulus a fifth too high. The moduli are Voigt's averages, an upper bound. Neighbours are counted within 1.32 times the cation's usual distance to its three nearest anions, and their means are over the cations. The mean bond length averages each kind of bond's median. The formation energy is from the elements' crystals and molecules, whose runs had their own cutoff and k-meshes, with no correction. The electrons' responses are plain r²SCAN's. The spectrum is of independent electrons on a finer mesh, with the empty bands raised by HSE06's shift. Tauc's line is fitted where α is 30,000 to 200,000 per cm, and no gap is given where it ends well below the cells' lowest transitions. The index is at 633 nm, from ε∞ in a finite field, with that spectrum's dispersion.", "check_against_measurements": {"summary": "Against measurements on dense films and bulk glasses of oxides and oxynitrides, this method's mean error, and its root-mean-square error in a change, were: density 1% low and 5% (45 cases); Young's modulus 18% low and 21% (29 cases); index 1% high and 3% (34 cases); dielectric constant κ 3% low and 37% (76 cases); Tauc gap 13% low and 23% (31 cases, and 1 with no value). Over amorphous materials of all sorts, they were 1% high and 2% for 50 bond lengths, and 1% high and 13% for 53 coordination numbers. No formation energy or thermal conductivity was compared.", "properties": {"density": {"bar": "met", "least_change_taken_as_resolved": "12%"}, "Young's modulus": {"bar": "missed, with an error in a change of 21% (23% among films), against a bar of 11% and 64% for predicting no change", "least_change_taken_as_resolved": "26%"}, "refractive index": {"bar": "missed, with an error in a change of 4.1% among films, against a bar of 3.5% and 19% for predicting no change", "least_change_taken_as_resolved": "7%"}, "dielectric constant κ": {"bar": "missed, with an error in a change of 37% (45% among films), against a bar of 15% and 90% for predicting no change", "least_change_taken_as_resolved": "57%"}, "Tauc gap": {"bar": "missed, with an error in a change of 23%, against a bar of 9% and 39% for predicting no change", "least_change_taken_as_resolved": "26%"}, "mean bond length": {"bar": "missed, with an error in a change of 2.7% among films, against a bar of 2% and 22% for predicting no change", "least_change_taken_as_resolved": "4%"}, "mean coordination number": {"bar": "missed, with an error in a change of 13% (15% among films), against a bar of 10% and 69% for predicting no change", "least_change_taken_as_resolved": "17%"}}}, "atoms_in_the_cell": {"Bi": 24, "O": 60, "Ti": 12}, "density_g_per_cm3": 7.366, "youngs_modulus_gpa": 62.267, "mean_coordination": 5.528, "mean_bond_length_angstrom": 2.19, "formation_energy_ev_per_atom": -2.07, "bulk_modulus_gpa": 53.421, "shear_modulus_gpa": 23.844, "hse06_gap_between_levels_at_gamma_ev": 3.487, "failures": ["It gave no response to a field. Its Born charges missed their sum rule by over 0.1 e an atom, as a stalled run's can, and it is left out."], "structure_from_the_learned_potential": {"cubic_cell_side_angstrom": 11.45, "positions_angstrom": {"Bi": [[0.13, 2.045, 5.587], [3.376, 3.091, 4.149], [0.237, 7.767, 8.442], [6.718, 5.895, 11.409], [8.41, 8.243, 7.442], [2.831, 0.081, 7.474], [8.311, 3.82, 6.595], [4.721, 3.111, 8.71], [10.654, 11.349, 8.071], [1.102, 7.998, 1.941], [2.934, 11.116, 3.196], [2.528, 5.496, 6.771], [8.892, 9.003, 10.85], [5.851, 6.265, 6.394], [11.359, 5.603, 4.701], [2.461, 6.165, 10.672], [9.293, 3.421, 1.929], [11.004, 9.57, 4.927], [0.417, 3.507, 9.431], [6.899, 0.253, 8.387], [8.582, 7.195, 3.047], [3.358, 1.882, 0.347], [5.379, 9.987, 5.745], [1.645, 10.563, 10.762]], "O": [[10.581, 7.848, 0.673], [2.194, 4.28, 8.479], [1.665, 1.344, 4.072], [8.898, 1.217, 6.355], [5.113, 6.384, 2.105], [9.05, 10.236, 4.708], [9.578, 7.692, 9.101], [0.476, 6.376, 6.731], [6.059, 9.234, 0.484], [4.46, 1.448, 7.456], [10.364, 1.062, 3.995], [8.584, 1.092, 9.481], [4.172, 9.818, 7.689], [4.884, 4.497, 7.154], [0.367, 1.745, 8.084], [3.437, 8.451, 2.04], [2.813, 3.701, 2.217], [7.824, 5.884, 7.114], [4.273, 1.274, 3.23], [0.301, 5.999, 10.097], [5.656, 3.333, 3.616], [3.617, 9.684, 10.214], [8.603, 2.557, 11.413], [5.691, 7.649, 8.105], [6.618, 0.184, 4.514], [2.137, 6.996, 3.854], [9.224, 3.765, 8.572], [10.107, 4.117, 5.564], [2.566, 0.899, 10.04], [4.545, 7.421, 10.665], [1.816, 3.377, 11.235], [10.415, 1.178, 1.193], [7.94, 9.769, 8.942], [4.203, 10.883, 0.956], [1.092, 5.878, 1.329], [7.286, 5.897, 4.167], [8.021, 10.981, 0.483], [5.86, 0.391, 10.212], [6.767, 2.494, 8.369], [10.294, 10.672, 10.598], [0.42, 10.608, 2.769], [1.847, 0.951, 1.455], [10.841, 4.121, 0.418], [9.878, 7.396, 4.637], [10.415, 9.019, 6.997], [0.996, 10.189, 8.771], [8.834, 5.944, 11.089], [6.601, 4.217, 10.184], [7.14, 4.698, 1.664], [1.568, 4.086, 5.476], [3.605, 10.982, 5.377], [2.773, 7.229, 8.655], [6.285, 1.147, 1.525], [0.267, 11.274, 6.158], [4.458, 5.534, 4.361], [0.134, 3.185, 2.766], [4.748, 8.322, 4.62], [1.923, 8.101, 11.396], [8.007, 2.048, 3.58], [9.835, 5.708, 2.279]], "Ti": [[4.269, 8.895, 0.417], [9.238, 0.656, 11.303], [6.026, 11.157, 0.417], [6.218, 1.56, 3.265], [0.186, 0.929, 2.579], [4.213, 8.325, 8.956], [3.899, 7.143, 3.494], [10.503, 6.017, 0.233], [1.105, 4.013, 1.477], [8.596, 0.608, 4.71], [8.017, 3.052, 9.716], [5.979, 5.106, 3.123]]}}, "structure_relaxed_by_dft": {"cubic_cell_side_angstrom": 11.387, "positions_angstrom": {"Bi": [[0.105, 2.109, 5.569], [3.349, 3.015, 4.203], [0.234, 7.707, 8.447], [6.626, 5.906, 0.021], [8.378, 8.183, 7.307], [2.721, 0.124, 7.37], [8.26, 3.799, 6.614], [4.673, 3.043, 8.705], [10.564, 11.275, 8.001], [1.092, 8.011, 1.893], [2.896, 11.021, 3.134], [2.53, 5.466, 6.762], [8.861, 8.954, 10.732], [5.786, 6.223, 6.315], [11.297, 5.609, 4.674], [2.489, 6.079, 10.621], [9.225, 3.395, 1.974], [11.014, 9.502, 4.91], [0.414, 3.469, 9.44], [6.886, 0.316, 8.257], [8.505, 7.202, 3.12], [3.39, 1.909, 0.424], [5.299, 9.9, 5.763], [1.666, 10.571, 10.682]], "O": [[10.576, 7.854, 0.59], [2.207, 4.249, 8.489], [1.66, 1.333, 4.042], [8.786, 1.094, 6.328], [5.027, 6.247, 2.051], [9.012, 10.089, 4.601], [9.495, 7.563, 8.999], [0.447, 6.329, 6.743], [6.046, 9.173, 0.455], [4.544, 1.335, 7.45], [10.287, 1.017, 3.969], [8.578, 1.15, 9.422], [3.935, 9.696, 7.554], [4.794, 4.469, 7.155], [0.344, 1.785, 7.96], [3.448, 8.402, 2.037], [2.818, 3.689, 2.266], [7.747, 5.842, 7.112], [4.228, 1.275, 3.092], [0.307, 5.926, 10.054], [5.654, 3.266, 3.679], [3.654, 9.657, 10.103], [8.52, 2.558, 0.016], [5.67, 7.737, 7.965], [6.561, 0.102, 4.432], [2.114, 6.982, 3.876], [9.214, 3.804, 8.59], [10.038, 4.081, 5.492], [2.554, 1.001, 9.981], [4.549, 7.364, 10.574], [1.857, 3.43, 11.236], [10.345, 1.229, 1.203], [7.969, 9.75, 8.818], [4.17, 10.826, 0.911], [1.112, 5.868, 1.339], [7.184, 5.875, 4.192], [8.003, 10.904, 0.43], [5.855, 0.44, 10.13], [6.77, 2.55, 8.313], [10.297, 10.656, 10.511], [0.413, 10.527, 2.738], [1.804, 0.959, 1.421], [10.783, 4.102, 0.455], [9.766, 7.31, 4.766], [10.392, 9.018, 6.985], [1.065, 10.205, 8.667], [8.779, 5.953, 11.086], [6.504, 4.206, 10.175], [7.126, 4.659, 1.704], [1.553, 4.018, 5.467], [3.552, 10.921, 5.287], [2.756, 7.124, 8.604], [6.266, 1.151, 1.469], [0.306, 11.209, 6.095], [4.392, 5.452, 4.349], [0.127, 3.175, 2.814], [4.782, 8.193, 4.608], [1.985, 8.08, 11.313], [7.967, 1.975, 3.532], [9.826, 5.762, 2.313]], "Ti": [[4.244, 8.853, 0.377], [9.205, 0.678, 11.217], [6.016, 11.097, 0.369], [6.174, 1.502, 3.226], [0.174, 0.934, 2.582], [4.169, 8.285, 8.864], [3.855, 7.082, 3.461], [10.445, 5.991, 0.277], [1.108, 4.01, 1.529], [8.539, 0.521, 4.65], [7.976, 3.091, 9.716], [5.917, 5.022, 3.13]]}}, "run_times": ["melt and quench on the learned potential PET-MAD-S 1.6 (with VASP's single points, to correct its pressure), 6 runs (96 to 101 atoms): 4,546 to 8,954 s each on 4 vCPUs (AMD EPYC, Intel Xeon).", "r²SCAN+rVV10 relaxation in VASP, 6 runs (96 to 101 atoms): 1,203 to 2,803 s each on 16 vCPUs (AMD EPYC, Intel Xeon).", "r²SCAN response to a field in VASP, 3 runs (96 to 101 atoms): 1,003 to 2,282 s each on 16 vCPUs (AMD EPYC, Intel Xeon).", "r²SCAN response to a field in VASP (again, by damped steps, as the Born charges had missed their sum rule), 2 runs (96 to 101 atoms): 2,536 to 2,795 s each on 16 vCPUs (AMD EPYC).", "r²SCAN+rVV10 force constants in VASP (101 atoms): 1,622 s on 16 vCPUs (Intel Xeon).", "r²SCAN+rVV10 elastic constants in VASP, 6 runs (96 to 101 atoms): 1,454 to 3,145 s each on 16 vCPUs (AMD EPYC).", "HSE06 levels in VASP, 4 runs (96 to 101 atoms): 270 to 385 s each on 16 vCPUs (AMD EPYC, Intel Xeon).", "r²SCAN optical spectrum in VASP, 4 runs (96 to 101 atoms): 720 to 1,417 s each on 16 vCPUs (AMD EPYC).", "r²SCAN response to a field in VASP, with no result: 6,125 s on 16 vCPUs (Intel Xeon).", "r²SCAN response to a field in VASP (again, by damped steps, as the Born charges had missed their sum rule), with no result: 1,749 s on 16 vCPUs (Intel Xeon)."]}